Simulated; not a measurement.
{"formula": "WFe2P12", "space_group": "Pbcn", "property": "dilute substitutional solute", "of": {"solute": "Mn"}, "method": {"name": "r²SCAN supercell, relaxed in a fixed cell and corrected for its strain", "program": "dft", "known_error": "In pure non-magnetic metals, plain r²SCAN missed 22 measured heats of solution by 0.13 eV on average and up to 0.5, 32 changes of volume by 0.6 Å³ and up to 3.8, with transition metals' the worst, and 18 bindings with a vacancy by 0.07 eV and up to 0.2, and all three heats at saturation were 0.3 to 0.7 eV too high; no compound was checked."}, "notes": ["One atom of Mn took the place of one of Fe or W or P in a supercell of 120 atoms that repeats every 11.4 Å, and the atoms were relaxed in the fixed cell. Each of eight unlike sites was calculated.", "An element's sites are numbered in the order in which the structure lists them.", "The values leave out spin–orbit coupling."], "caution": "Some of these results are doubtful; see the notes after them.", "structure": {"cell": {"a": 13.729, "b": 5.677, "c": 11.093}, "sites": [["W", "4c", 0, 0.0999, 0.25], ["Fe", "8d", 0.1505, 0.396, 0.5416], ["P", "8d", 0.0081, 0.246, 0.6016], ["P", "8d", 0.0872, 0.4375, 0.3556], ["P", "8d", 0.0916, 0.2353, 0.0611], ["P", "8d", 0.1685, 0.017, 0.8046], ["P", "8d", 0.1894, 0.3812, 0.7293], ["P", "8d", 0.2024, 0.0312, 0.5003]], "relaxed_in": "r²SCAN", "starting_structure": "a calculated one from the Materials Project"}, "values": {"replaces": "Fe", "heat_of_solution_from_its_element_eV": -1.26, "chemical_potential_of_the_replaced_atom_for_that_heat_from_its_element_eV": -1.81, "heat_of_solution_at_saturation_eV": 0.48, "change_of_volume_Å3_per_solute_atom": 3.5, "solute_moment_μB": 1.1}, "ground_state": {"method": "r²SCAN", "program": "dft", "energy_above_hull_meV_per_atom": 0, "magnetic_order": "none"}, "notes_on_the_results": {"notes": ["Its heat of solution on Fe is −1.26 eV, counted from antiferromagnetic δ-Mn (space group Im-3m, lower in r²SCAN than its usual form), so dissolving it gives off heat. That is for the growth of the host that favours the solute most, with a chemical potential, counted from the element at 0 K, of −1.81 eV for Fe, in equilibrium with elemental P and solid WP₄ (structure by analogy). The heat would be −0.28 eV on W, 1.26 eV on P4, 1.50 eV on P2, 1.64 eV on P5, 1.69 eV on P1, 1.80 eV on P3 and 2.30 eV on P6, in the growth that favours each. So those differences needn't be site preferences. The Mn prefers the site of Fe to that of W by 1.06 eV where the host is grown poorest in Fe, and the site of Fe to that of W by 0.93 eV where it is poorest in W or P. At saturation the heat on Fe is 0.48 eV, with chemical potentials, counted from the elements at 0 K, of −1.32 eV for Mn and −1.39 eV for Fe, in equilibrium with solid WP₄ (structure by analogy) and solid MnP₄ from the Materials Project. That heat depends on how stable solid WP₄ really is, for which only a predicted structure was used. The higher the heat at saturation, the less dissolves.", "With the Mn on Fe, relaxing moves the nearest atoms: 6 P by 0.04 Å outwards on average. The Mn stays on the site, and as nearest neighbours has 6 P at 2.15 to 2.31 Å. By the cell's stress and the host's bulk modulus, each atom of Mn would swell the crystal by 3.5 Å³, or 24% of a mean atom's volume. The Mn has a moment of 1.08 μB. A real solute's may fluctuate or be screened, which this calculation can't show, and its size and heat depend on it. The cell has a net moment of 1.04 μB, along the solute's.", "On W the Mn would change the volume by −7.5 Å³, has next to no moment, and has 8 P at 2.41 to 2.54 Å. On P4 it would change the volume by +3.3 Å³, has a moment of 3.02 μB, and has 4 P at 2.27 to 2.57 Å and 1 W at 2.57 Å. On P2 it would change the volume by +2.6 Å³, has a moment of 3.06 μB, and has 3 P at 2.28 to 2.58 Å, 1 Fe at 2.34 Å and 1 W at 2.64 Å. On P5 it would change the volume by +2.7 Å³, has a moment of 2.52 μB, and has 1 Fe at 2.13 Å and 3 P at 2.27 to 2.34 Å.", "No site between the atoms was calculated. Each cell was relaxed again after the Mn had been pushed 0.3 Å off its place, so that no symmetry could hold it. That gained no more than 0.02 eV. A lower form may still have been missed. Zero-point motion and the entropy of vibrations are left out.", "Only the neutral solute was calculated. The host's bands only touch or overlap slightly, so the real crystal may have a gap, and a charged solute may then cost less.", "The remaining notes are on the crystal's structure and ground state.", "The ground state's bands, in r²SCAN, touch or overlap only slightly, and that functional can close a real gap."]}, "run_times": {"this_property": ["Choice of a supercell, 2 runs: 1 to 2 s each on 16 vCPUs (Intel Xeon).", "r²SCAN single point, 12 runs: from 29 s (60 atoms, 180 k-points) to 4.8 min (120 atoms, 12 k-points, spin-polarised) on 16 vCPUs, summing to 31 min.", "r²SCAN single point, 7 runs (120 atoms, 90 k-points, spin-polarised): 11 to 17 min each on 32 vCPUs (Intel Xeon), summing to 91 min.", "r²SCAN relaxation in a fixed cell, 32 runs (120 atoms, 12 k-points): from 54 s (5 steps) to 11 min (spin-polarised, 6 steps) on 16 vCPUs, summing to 2.0 h.", "Together these used 89 vCPU-hours.", "Its runs, timed or not, include those on the perfect crystal, but not any shared ones behind its elements' energies and its competing phases."]}}